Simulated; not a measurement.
{"material": "amorphous SiO₂/largely crystalline HfO₂ with an oxide layer of Tb", "family": "dipole layers between amorphous silica and largely crystalline hafnia", "design": {"dopant": "Tb", "codopant": null, "share": 50}, "added_cations_1e14_per_cm2": {"Tb": 7.26}, "method": "Learned potentials made this structure. NEP89 quenched the two films, and PET-MAD relaxed them, and then, with every mass set to 25 u, melted the middle of the stack at 5000 K, held it at 3200 K for 4.5 ps, cooled it to 1400 K in 9 ps and then to 100 K, and relaxed it. r²SCAN in our DFT code at 500 eV (PAW, Γ point, dipole correction) then relaxed it for up to 12 steps, towards 0.12 eV/Å. Atoms tagged 0 stayed where the potentials put them, and those tagged 2 moved as one body. The undoped stacks' and crystalline oxides' values were calculated beforehand in our DFT code, with the same PAW files. A threshold shift is the vacuum step of a blank, which is the same stack with a layer of HfO₂, less this stack's. The learned potential is poor for open 4f shells, so it melted Y in place of Tb, and only the DFT relaxation tells the two apart. There Tb is trivalent, with its 4f electrons held in the core, so their levels are left out of the gap.", "check_against_measurements": "This method missed its check: for six elements, differences between mean shifts were 0.32 V off, where 0.25 was allowed and predicting no change gives 0.44. That supports a large change's direction, and not its size. The other quantities are unchecked. No measured shift was compared for Tb.", "limits": "There is no silicon channel, gate metal or fixed charge, and the layer was put at the interface by hand. The potentials have no explicit long-range electrostatics. PET-MAD's energies favour large dipoles more than r²SCAN's do, so it probably exaggerates differences between layers. The slab's free faces can set its gap. The melt's height is fixed by an assumed volume for each oxide, which the added thickness mostly repeats.", "note": "This is one small glass. Its step scatters from glass to glass by 0.6 to 1.2 V, depending on the layer, so only the mean of many is a prediction. A state's shares are as our DFT code divides it among the atoms, and another division would give other shares.", "caution": "Some of these results are doubtful; see the notes after them.", "zero_of_the_shifts": "The blank only adds HfO₂ to HfO₂, which should shift nothing, yet its vacuum step lies 0.26 ± 0.05 V from that of the stack with no layer, for an unknown cause. So the zero of these shifts is unsure by about that much, and those from the blank were mostly more negative than the measured ones.", "threshold_shift_of_all_cells_V": {"mean": -0.387, "standard_error": 0.08, "cells": 128, "mean_from_the_stack_with_no_layer": -0.123}, "r2SCAN": {"vacuum_step_hafnia_less_silica_eV": -1.813, "slab_gap_eV": 3.814, "highest_filled_state_shares": {"O": 0.94, "Si": 0.0, "Hf": 0.02, "Tb": 0.03}, "lowest_empty_state_shares": {"O": 0.39, "Si": 0.0, "Hf": 0.61, "Tb": 0.0}, "threshold_shift_V": 0.136, "largest_force_left_eV_per_angstrom": 0.086, "dopants": {"Tb": {"effective_coordination_number": 5.48, "oxygen_bond_angstrom": 2.293, "share_of_its_oxygens_on_Si": 0.53, "share_of_its_oxygens_on_Hf": 0.47}}, "Si_O_Si_bridges": 42, "oxygens_on_one_Si": 13, "O_O_bonds": 0}, "structure_from_the_learned_potentials": {"cell_angstrom": [10.5, 10.5, 29.0], "elements": "O O O O Si O O Si Si Si O O Si O O O O Si Si O O O O O Si Si O Si O O O O O Si Si Si O Si Si Si Si O O O O O O Si O O O O O O O O O O Si Si Si O O Si O O Si O O O Si O O O Hf O O Hf O O O Hf O O Hf O Hf Hf O O O O Hf Hf Hf O O O Hf Hf O O O O O O O Hf Hf Hf Hf O O Hf Hf O O O O Hf O O Hf Hf O Hf O Hf O O O Hf O O O O O O Hf O O O O O Tb O O O O O Tb O Tb O Tb Tb Tb O O Tb O Tb O O", "tags": "01001011111001110110111010011010100000000111001001101010000100000110111021211212122221222112111221122222221111111222111112112112121212122222121111111111111111111111", "positions_angstrom": [[6.782, 2.084, 7.349], [9.69, 6.358, 10.184], [2.41, 1.189, 8.146], [6.141, 0.869, 5.109], [0.672, 5.498, 15.352], [6.708, 7.78, 6.377], [5.847, 7.968, 11.586], [8.268, 2.686, 10.531], [10.11, 4.862, 9.64], [7.434, 8.469, 12.052], [8.622, 2.858, 12.143], [4.824, 8.987, 5.23], [7.979, 6.825, 6.795], [4.916, 2.286, 12.083], [4.568, 6.1, 9.881], [10.242, 4.834, 16.521], [10.348, 5.186, 8.031], [2.48, 0.463, 9.576], [8.4, 7.19, 9.718], [9.706, 1.882, 7.751], [1.239, 0.898, 10.548], [8.101, 7.213, 12.865], [7.099, 6.271, 10.144], [5.014, 4.557, 7.546], [5.052, 2.197, 10.395], [10.426, 5.354, 6.415], [1.465, 5.712, 5.963], [1.47, 0.671, 12.153], [2.218, 9.393, 9.148], [2.702, 5.34, 8.241], [8.799, 3.885, 9.606], [10.083, 3.88, 5.859], [0.08, 0.956, 12.893], [9.359, 0.531, 8.586], [7.016, 2.098, 5.736], [4.957, 0.007, 5.837], [5.346, 5.989, 5.287], [6.513, 0.741, 8.206], [1.21, 9.049, 7.869], [5.143, 7.518, 5.897], [9.977, 2.309, 6.205], [8.249, 8.543, 10.632], [10.132, 6.486, 14.525], [0.564, 4.233, 10.773], [9.336, 6.486, 5.92], [7.905, 10.429, 8.224], [3.794, 0.916, 10.397], [2.366, 6.455, 7.114], [0.948, 1.643, 5.87], [7.221, 9.817, 12.878], [6.011, 1.058, 9.668], [7.331, 5.355, 6.985], [9.538, 2.801, 14.783], [8.602, 1.874, 5.396], [4.236, 3.463, 9.694], [1.222, 7.476, 7.659], [6.362, 3.542, 5.336], [3.753, 7.246, 6.76], [2.174, 0.802, 6.55], [5.717, 6.381, 11.001], [5.979, 4.816, 6.266], [10.334, 9.829, 8.144], [5.356, 10.391, 7.435], [4.13, 4.898, 8.862], [1.809, 9.721, 6.522], [4.24, 3.379, 14.276], [3.832, 2.141, 13.311], [3.577, 0.885, 5.729], [8.948, 1.259, 10.049], [5.426, 5.479, 12.32], [8.51, 6.612, 14.33], [8.545, 7.534, 8.115], [7.653, 5.569, 22.065], [9.279, 4.174, 19.888], [2.401, 6.688, 22.361], [2.378, 6.918, 20.175], [8.927, 0.016, 16.131], [9.403, 1.436, 22.362], [2.037, 6.116, 16.095], [7.651, 8.095, 21.872], [3.757, 4.531, 18.541], [4.151, 4.104, 23.461], [4.143, 2.848, 21.878], [5.902, 8.06, 23.824], [2.401, 1.439, 22.363], [8.034, 5.14, 17.586], [5.904, 6.686, 22.356], [4.151, 9.353, 23.459], [2.404, 5.254, 23.891], [5.741, 9.492, 19.77], [0.644, 7.108, 18.16], [0.648, 8.094, 21.875], [7.327, 8.326, 19.774], [9.495, 0.694, 17.975], [4.391, 2.894, 19.64], [5.905, 5.252, 23.885], [0.65, 2.845, 21.88], [2.618, 9.526, 19.78], [2.34, 0.491, 18.365], [5.903, 1.437, 22.361], [9.402, 2.809, 23.833], [2.399, 8.061, 23.831], [5.902, 0.001, 23.888], [2.403, 0.003, 23.889], [4.151, 0.322, 22.069], [7.651, 2.845, 21.877], [3.92, 7.383, 18.081], [8.172, 3.671, 16.048], [7.622, 2.911, 19.72], [0.537, 2.914, 19.781], [4.231, 8.28, 19.849], [6.088, 4.11, 19.507], [2.793, 10.0, 16.804], [0.652, 9.35, 23.46], [7.652, 9.349, 23.458], [9.403, 10.499, 23.889], [6.966, 7.587, 17.945], [0.416, 9.913, 18.693], [5.85, 6.915, 20.259], [7.522, 9.069, 16.676], [9.367, 7.183, 20.045], [7.653, 0.32, 22.071], [2.438, 5.951, 18.155], [9.707, 5.616, 18.509], [9.401, 8.058, 23.827], [0.796, 8.286, 19.751], [1.043, 4.646, 18.939], [7.654, 4.103, 23.458], [5.989, 1.718, 20.253], [9.401, 5.252, 23.887], [6.165, 3.623, 16.587], [0.653, 4.101, 23.464], [2.4, 1.98, 20.168], [5.901, 2.812, 23.829], [2.301, 2.081, 12.727], [0.653, 0.318, 22.07], [0.654, 5.567, 22.071], [2.401, 2.812, 23.834], [9.404, 6.686, 22.358], [4.143, 8.097, 21.875], [9.422, 1.572, 20.13], [4.151, 5.571, 22.07], [7.975, 7.696, 15.38], [0.746, 1.845, 18.049], [5.827, 5.54, 17.742], [3.886, 7.936, 13.989], [5.839, 9.925, 16.192], [6.992, 2.21, 14.62], [4.241, 0.788, 14.105], [4.052, 1.693, 18.059], [6.634, 3.691, 12.961], [2.343, 9.885, 12.413], [3.724, 5.687, 14.288], [1.434, 4.678, 14.161], [0.272, 3.357, 12.809], [4.394, 9.508, 12.704], [8.692, 0.927, 14.016], [6.647, 3.051, 10.689], [8.206, 9.757, 18.566], [5.222, 1.768, 15.996], [4.85, 6.257, 15.906], [4.121, 8.462, 16.087], [7.84, 5.111, 14.473], [8.284, 2.342, 17.81]]}, "structure_after_r2SCAN": {"cell_angstrom": [10.5, 10.5, 29.0], "elements": "O O O O Si O O Si Si Si O O Si O O O O Si Si O O O O O Si Si O Si O O O O O Si Si Si O Si Si Si Si O O O O O O Si O O O O O O O O O O Si Si Si O O Si O O Si O O O Si O O O Hf O O Hf O O O Hf O O Hf O Hf Hf O O O O Hf Hf Hf O O O Hf Hf O O O O O O O Hf Hf Hf Hf O O Hf Hf O O O O Hf O O Hf Hf O Hf O Hf O O O Hf O O O O O O Hf O O O O O Tb O O O O O Tb O Tb O Tb Tb Tb O O Tb O Tb O O", "tags": "01001011111001110110111010011010100000000111001001101010000100000110111021211212122221222112111221122222221111111222111112112112121212122222121111111111111111111111", "positions_angstrom": [[6.782, 2.084, 7.349], [9.713, 6.405, 10.192], [2.41, 1.189, 8.146], [6.141, 0.869, 5.109], [0.688, 5.818, 15.052], [6.708, 7.78, 6.377], [5.818, 8.144, 11.322], [8.265, 2.735, 10.474], [10.131, 4.91, 9.631], [7.372, 8.661, 11.838], [8.581, 2.938, 12.085], [4.824, 8.987, 5.23], [7.979, 6.825, 6.795], [4.924, 2.345, 11.998], [4.584, 6.159, 9.784], [10.126, 5.338, 16.207], [10.348, 5.186, 8.031], [2.459, 0.463, 9.565], [8.436, 7.238, 9.702], [9.706, 1.882, 7.751], [1.211, 0.971, 10.477], [7.982, 7.395, 12.653], [7.127, 6.326, 10.113], [5.014, 4.557, 7.546], [5.071, 2.235, 10.341], [10.426, 5.354, 6.415], [1.465, 5.712, 5.963], [1.434, 0.787, 12.087], [2.209, 9.392, 9.157], [2.702, 5.34, 8.241], [8.814, 3.945, 9.589], [10.083, 3.88, 5.859], [0.059, 1.129, 12.809], [9.359, 0.531, 8.586], [7.016, 2.098, 5.736], [4.957, 0.007, 5.837], [5.346, 5.989, 5.287], [6.513, 0.741, 8.206], [1.21, 9.049, 7.869], [5.143, 7.518, 5.897], [9.977, 2.309, 6.205], [8.278, 8.667, 10.485], [10.196, 6.625, 13.995], [0.611, 4.289, 10.731], [9.336, 6.486, 5.92], [7.905, 10.429, 8.224], [3.786, 0.876, 10.403], [2.366, 6.455, 7.114], [0.948, 1.643, 5.87], [7.132, 10.019, 12.633], [5.99, 1.04, 9.667], [7.331, 5.355, 6.985], [9.551, 2.969, 14.694], [8.602, 1.874, 5.396], [4.191, 3.468, 9.682], [1.222, 7.476, 7.659], [6.362, 3.542, 5.336], [3.753, 7.246, 6.76], [2.174, 0.802, 6.55], [5.716, 6.527, 10.883], [5.979, 4.816, 6.266], [10.334, 9.829, 8.144], [5.356, 10.391, 7.435], [4.13, 4.898, 8.862], [1.809, 9.721, 6.522], [4.253, 3.518, 14.118], [3.824, 2.251, 13.217], [3.577, 0.885, 5.729], [8.927, 1.294, 10.033], [5.395, 5.671, 12.22], [8.565, 6.783, 14.034], [8.545, 7.534, 8.115], [7.722, 6.017, 21.689], [9.405, 4.603, 19.657], [2.47, 7.136, 21.986], [2.442, 7.339, 19.793], [9.043, 0.227, 15.832], [9.472, 1.884, 21.987], [2.013, 6.532, 15.762], [7.72, 8.543, 21.497], [3.774, 4.956, 18.23], [4.22, 4.552, 23.086], [4.212, 3.296, 21.503], [5.97, 8.509, 23.449], [2.47, 1.887, 21.987], [8.024, 5.095, 17.606], [5.972, 7.135, 21.981], [4.219, 9.801, 23.084], [2.473, 5.702, 23.516], [5.843, 9.856, 19.197], [0.666, 7.535, 17.816], [0.717, 8.542, 21.5], [7.428, 8.689, 19.435], [9.565, 1.051, 17.637], [4.449, 3.326, 19.347], [5.973, 5.7, 23.51], [0.718, 3.293, 21.505], [2.692, 9.956, 19.448], [2.397, 0.922, 18.04], [5.971, 1.885, 21.986], [9.471, 3.257, 23.458], [2.468, 8.509, 23.455], [5.97, 0.449, 23.512], [2.471, 0.451, 23.514], [4.22, 0.77, 21.694], [7.72, 3.293, 21.502], [3.987, 7.796, 17.702], [8.135, 3.888, 15.828], [7.684, 3.469, 19.29], [0.596, 3.336, 19.414], [4.305, 8.721, 19.452], [6.062, 4.588, 19.332], [3.004, 10.481, 16.498], [0.72, 9.798, 23.085], [7.721, 9.797, 23.083], [9.471, 10.948, 23.514], [7.403, 7.711, 17.689], [0.532, 10.316, 18.314], [5.891, 7.353, 19.887], [7.72, 9.278, 16.393], [9.466, 7.571, 19.766], [7.721, 0.768, 21.696], [2.477, 6.377, 17.807], [9.707, 6.034, 18.22], [9.47, 8.506, 23.452], [0.868, 8.703, 19.391], [1.047, 5.074, 18.522], [7.722, 4.551, 23.082], [6.074, 2.169, 19.871], [9.47, 5.7, 23.512], [6.113, 3.94, 16.354], [0.721, 4.549, 23.089], [2.443, 2.394, 19.83], [5.97, 3.26, 23.454], [2.3, 2.19, 12.627], [0.721, 0.766, 21.694], [0.723, 6.015, 21.696], [2.469, 3.26, 23.459], [9.473, 7.134, 21.983], [4.212, 8.545, 21.5], [9.495, 2.01, 19.749], [4.22, 6.019, 21.695], [8.211, 7.877, 15.142], [0.786, 2.26, 17.684], [5.856, 5.896, 17.485], [3.951, 8.134, 13.61], [6.026, 10.102, 15.913], [7.008, 2.457, 14.49], [4.245, 0.884, 13.973], [4.096, 2.109, 17.794], [6.581, 3.858, 12.816], [2.258, 9.981, 12.365], [3.745, 5.932, 14.028], [1.506, 4.822, 14.059], [0.284, 3.487, 12.78], [4.386, 9.765, 12.332], [8.613, 1.101, 13.788], [6.634, 3.1, 10.568], [8.366, 10.054, 18.26], [5.242, 1.951, 15.856], [4.893, 6.586, 15.616], [4.189, 8.83, 15.671], [7.86, 5.313, 14.241], [8.184, 2.521, 17.478]]}, "notes_on_the_results": {"known_limit": "Where our DFT code holds a lanthanide's 4f shell in the core, it uses pslibrary's PAW files with an added f projector. That projector was set by agreement with VASP, so a repeat in VASP isn't wholly independent. "}, "run_times": ["melt and quench of 2 cells with the learned potential PET-MAD, 64 runs (164 atoms): 2,140 to 5,360 s each on 4 vCPUs (AMD EPYC, Intel Xeon).", "r²SCAN relaxation in our DFT code, 128 runs (164 atoms): 125 to 1,209 s each on 16 vCPUs (AMD EPYC, Intel Xeon).", "HSE06 single point in our DFT code, 4 runs (164 atoms): 485 to 1,834 s each on 16 vCPUs (AMD EPYC, Intel Xeon)."]}